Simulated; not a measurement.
{"material": "amorphous As₂₉Se₅₃Te₁₈", "nominal_atomic_percent": {"As": 29.0, "Se": 53.0, "Te": 18.0}, "how_its_cells_were_made": "A learned potential (a NEP) cooled 6 melts of about 100 atoms (starting temperature 1200 K) at 0.7 K/ps, under 0.3 GPa, and another, PET-MAD, annealed them. VASP, in r²SCAN+rVV10 without spin, then relaxed each glass's atoms and volume at 0 K. The melts were cooled under a load, which was chosen to bring six trial glasses near their measured densities. So fast a quench leaves more disorder than a real glass has, and the composition may really crystallise or unmix.", "cells": 6, "density": {"method": "The volume that VASP's r²SCAN+rVV10 gave after the learned potential's quench.", "known_error": "It was about 4% under the measured density in 32 chalcogenide glasses and films.", "g_per_cm3": 4.71}, "thermal_conductivity": {"method": "Calculated by the harmonic theory of Allen and Feldman, in r²SCAN+rVV10 without spin, by our plane-wave PAW DFT code. That relaxed each cell's atoms again at its volume, to 0.003 eV/Å, and found its force constants by perturbation theory, at 300 eV and Γ. They were interpolated to 4×4×4 wavevectors, with the long-ranged forces of the Born charges. Those forces are left out in cell 4, where the filled and empty levels at that k-point, which may be a defect's, lie within 0.5 eV, and the levels there are smeared by 0.05 eV. A mode's diffusivity sums its couplings to the others by the heat flux, and we gave that sum's delta function a Gaussian's standard deviation of 0.33 to 0.35 meV, which is four spacings of the lower half of the modes. The modes have Bose–Einstein statistics, and the structure is frozen at every temperature. Anharmonicity, the long free paths of sound waves, any electrons' heat and a film's interfaces are left out.", "known_error": "It usually reads low, and it failed its check on changes. For about 35 chalcogenide glasses and films at room temperature, it gave a median of about 0.75 of the measured value, and 0.6 to 1.15 for eight in ten. Most bulk selenides read about 0.7, as did Ge₂Sb₂Te₅, the best-measured film, while one laboratory's films and two Te-rich glasses mostly read high. It followed the changes among bulk Ge–Ga–Se glasses, but among like tellurides it did worse than assuming none. Other temperatures are unchecked, and many such glasses soften or crystallise below 600 K.", "numerical_tests": "In tests on about ten chalcogenide cells, another k-point moved the value at 300 K by up to 4%, and the recommended 500 eV by about 1% at most. Leaving out the Born charges' forces lowered it by 2 to 6%. VASP's force constants, with our own sum, gave 7% more in one cell. Twice the atoms moved GeSe₂'s by −1 ± 3%.", "cautions": ["Some of these results are doubtful; see the notes after them."], "at_300_k_w_per_m_k": 0.144, "its_standard_error_over_the_cells": 0.003, "by_cell_at_300_k_w_per_m_k": {"1": 0.134, "2": 0.153, "3": 0.139, "4": 0.152, "5": 0.149, "6": 0.136}, "thermal_diffusivity_at_300_k_mm2_per_s": 0.11, "by_temperature_w_per_m_k": {"100 K": 0.132, "150 K": 0.139, "200 K": 0.141, "250 K": 0.143, "300 K": 0.144, "400 K": 0.144, "500 K": 0.145, "600 K": 0.145}, "notes_on_the_results": {"cautions": ["In cells 2, 5 and 6, some interpolated modes away from Γ are imaginary, and are left out."]}}, "minimum_thermal_conductivity": {"method": "Cahill and Pohl's formula, for comparison, with the speeds of sound from Voigt's averages of VASP's r²SCAN+rVV10 elastic constants. For those a learned potential proposed how the ions follow a strain.", "known_error": "It reads high. For about 35 chalcogenides, the value at 300 K was a median 1.3 times the measured one, and 1.1 to 2.1 for eight in ten. Such cells' Young's moduli average about 14% under the measured ones, so the speeds are probably a little low.", "longitudinal_and_transverse_speeds_km_per_s": [2.16, 1.13], "at_300_k_w_per_m_k": 0.25, "at_high_temperature_w_per_m_k": 0.25}, "thermodynamics": {"method": "Our harmonic sums over the same r²SCAN+rVV10 modes of our DFT code, at constant volume.", "known_error": "They weren't checked against measurements. They leave out anharmonicity, expansion, the glass transition and the configurational entropy.", "heat_capacity_j_per_g_k": {"100 K": 0.212, "150 K": 0.246, "200 K": 0.263, "250 K": 0.271, "300 K": 0.276, "400 K": 0.281, "500 K": 0.284, "600 K": 0.285}, "vibrational_entropy_at_300_k_j_per_k_and_mole_of_atoms": 44.3, "zero_point_energy_mev_per_atom": 23.8}, "vibrations": {"method": "Our sums over the same harmonic r²SCAN+rVV10 modes and Allen–Feldman diffusivities of our DFT code, with the cells pooled. A participation ratio is 1 where all atoms share a mode's energy equally.", "known_error": "They weren't checked against measurements. In four cells of various glasses, VASP's wavenumbers agreed within about 5 cm⁻¹ (root mean square). So small a cell describes the lowest band poorly, and overstates a localised mode's participation ratio.", "columns": ["per cent of the modes", "their mean diffusivity in mm²/s", "per cent of the conductivity at 300 K", "their mean participation ratio at Γ", "per cent of the infrared intensity at Γ, by the Born charges of cells 1, 2, 3, 5 and 6"], "by_wavenumber_per_cm": {"0 to 20": [3.6, 0.419, 14.2, 0.39, 0.4], "20 to 40": [10.9, 0.263, 27.0, 0.47, 1.8], "40 to 60": [12.4, 0.186, 21.8, 0.46, 3.3], "60 to 80": [11.6, 0.136, 14.8, 0.42, 4.8], "80 to 100": [10.3, 0.098, 9.3, 0.37, 6.1], "100 to 120": [8.0, 0.06, 4.4, 0.29, 4.8], "120 to 140": [4.5, 0.027, 1.1, 0.15, 4.5], "140 to 160": [2.5, 0.011, 0.2, 0.07, 3.6], "160 to 180": [2.4, 0.013, 0.3, 0.06, 7.4], "180 to 200": [4.5, 0.024, 0.9, 0.09, 12.4], "200 to 220": [7.4, 0.028, 1.8, 0.15, 21.6], "220 to 240": [8.4, 0.029, 2.1, 0.18, 14.0], "240 to 260": [8.4, 0.02, 1.4, 0.16, 8.3], "260 to 280": [4.9, 0.015, 0.6, 0.1, 6.4], "280 to 300": [0.3, 0.005, 0.0, 0.04, 0.5]}}, "dielectric_response": {"method": "Perturbation theory in r²SCAN+rVV10 by our DFT code, on one shifted k-point, with the ions' part from the harmonic modes at Γ. One soft mode can dominate that part in a cell, so these are medians over cells 1, 2, 3, 5 and 6.", "known_error": "These weren't checked against measurements, and defect levels in a quenched cell's gap can inflate them. In 99 chalcogenide cells the electronic constant was a median 6% above that of a method in VASP, and the static one 9%. In cells 1, 2, 5 and 6, the program warned that the k-points may be too few for this response.", "electronic_dielectric_constant": 9.86, "static_dielectric_constant": 16.0, "mean_born_charges_e": {"As": 1.8, "Se": -1.14, "Te": 0.51}}, "run_times": ["r²SCAN+rVV10 relaxation, perturbation theory with a field and Allen–Feldman sums in our DFT code, 5 runs (98 to 102 atoms): 1,013 to 1,259 s each on 16 vCPUs (AMD EPYC).", "r²SCAN+rVV10 relaxation, perturbation theory and Allen–Feldman sums in our DFT code (102 atoms): 1,211 s on 16 vCPUs (AMD EPYC)."]}